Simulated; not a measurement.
{"title": "CH₃* → CH₂* + H*, at the two atoms of one dimer (C–CH₃ and bare C) on otherwise H-covered diamond(001)-2×1", "sort": "decomposition of an adsorbed fragment", "process": "epitaxy on diamond from the vapour, or its doping, pretreatment or contamination", "equation": "CH₃* → CH₂* + H*", "surface": "H-covered diamond(001)-2×1: rows of dimers, eight to a cell. Each dangling bond bears H, except at the reacting site. The site is the two atoms of one dimer (C and C), of which the first bears CH₃ and the second nothing. What it costs to uncover a site isn't counted. In the equation, * marks a group on the surface.", "series": [{"series": "decomposition of an adsorbed fragment, as the reaction changes (crystal: diamond; face: (001)-2×1; cover of the other sites: H; site: the two atoms of one dimer; other atom's group: nothing)", "what_changes": "the reaction", "here": "CH₃* → CH₂* + H*, at the two atoms of one dimer (C–CH₃ and bare C)"}, {"series": "decomposition of an adsorbed fragment, as the crystal changes (reaction: CH₃* → CH₂* + H*; face: (001)-2×1; cover of the other sites: H; site: the two atoms of one dimer; other atom's group: nothing)", "what_changes": "the crystal", "here": "diamond, at the two atoms of one dimer (C–CH₃ and bare C)"}, {"series": "decomposition of an adsorbed fragment, as the face changes (reaction: CH₃* → CH₂* + H*; crystal: diamond; cover of the other sites: H; other atom's group: nothing)", "what_changes": "the face", "here": "(001)-2×1, at the two atoms of one dimer (C–CH₃ and bare C)"}], "method": {"slab": "The slab has 7 atomic layers, and was built at the bulk's r²SCAN+rVV10 lattice constants. Its lowest two layers are held, as is the underside's ending of H on dimers. The top's reconstruction and cover were chosen, and weren't tested against others. For this record DFT relaxed all but the 48 held atoms of the slab's 146 (C₁₁₃H₃₃), in a periodic cell of 10.06 by 10.06 Å at 90° (1.01 nm²) that is 20 Å high.", "dft": "Plane-wave PAW DFT in our DFT code, with a cutoff of 510 eV (around which the plane waves fade out), a 2×2 mesh of k-points shifted from Γ by 0.5 and 0.5 of a step, Gaussian smearing of 0.02 eV and a dipole correction. Structures were converged on r²SCAN+rVV10's own forces, to 0.03 eV/Å unless a doubt says otherwise, by our optimiser, in which a learned potential only chooses the next point. Each energy is then a single point with a search for lower electronic states, magnetic ones included. The values in HSE06-D3(BJ), rev-vdW-DF2, RPBE and ωB97M-V are such single points on r²SCAN+rVV10's structures, and not those methods' own minima or saddles. RPBE has no dispersion term, so can put a state that dispersion binds, as it does a large adsorbed molecule, far too high.", "search": "Paths were searched with the potential PET-MAD (PET-MAD-S 1.6, learned from r²SCAN without spin), with D3(BJ) added. From 1 choice of reacting atoms it relaxed 95 poses with the bonds half made, tried to climb from 1 of them to saddles, and drove the bonds from 10 other starts, and found 11 paths, repeats included. One of the lowest paths was then tried in DFT. Each saddle has a negative curvature in DFT, and was followed down on both sides. A lower path, or another reaction altogether, may exist.", "clusters": "A value “on a cluster” is the slab's in ωB97M-V, plus the named method's less ωB97M-V's on C5H11, which is cut from each structure around the reacting atoms, with H on its 8 cut bonds. A gas is its own cluster. Those runs are our DFT code's, all-electron and scalar-relativistic, with the functionals in x2c-TZVPPall with added diffuse functions, and with no counterpoise correction. CCSD(T) is on restricted Hartree–Fock orbitals, with a frozen core and frozen natural orbitals, in x2c-TZVPPall, and MP2 adds the step to x2c-QZVPPall with diffuse functions, without extrapolating. Whatever the cluster leaves out, such as most of a molecule's binding by dispersion, stays the hybrid's. As a test of the cut, the change from r²SCAN+rVV10 to ωB97M-V in the barrier differs by 0.01 eV between cluster and slab, or 1% of that value.", "zero_point_terms": "They are harmonic, from the vibrations of 8 atoms at and around the reacting bonds, with all the others held. Each is for r²SCAN+rVV10's own states, and needn't suit a method whose value is between others.", "warnings": "The optimiser's points go through the program's interface for dynamics, which can warn of a trajectory's energy whenever the search jumps to an unrelated structure. A real change of electronic state at a given structure shows against its single point, and is then listed as a doubt."}, "known_errors": ["This sort of step missed our check against measurements. Against a barrier that we estimated from the measured lifetime of SiH₃ on Si(001) and an assumed prefactor, with zero-point terms added and the lowest of our mechanisms, r²SCAN+rVV10 was 0.34 eV too low (36% of its size). On the same structures the error was 0.34 eV (37%) in HSE06-D3(BJ), 0.53 eV (56%) in rev-vdW-DF2, 0.40 eV (43%) in RPBE.", "In 94 random steps of this kind, a second search with two to four times the tries found a path more than 0.1 eV lower, or one with no barrier, in 6, where barriers averaged 1.0 eV. Six slower ones hadn't ended, and neither search can find a mechanism that wasn't among its routes.", "On our structures, mostly of non-metals, VASP's single points repeated 133 of r²SCAN+rVV10's barriers to 0.008 eV on average (1% of their mean size), and 159 reaction energies to 0.012 eV (1%). A finer k-mesh moved such values by under 0.01 eV on average (under 1%), and by 0.17 eV at most.", "Energies are electronic ones, extrapolated to no smearing, with no zero-point, thermal or entropy terms and no spin–orbit coupling. They hold for this slab and coverage, and the slab's size wasn't varied for this case."], "reacting_bonds": {"site_and_mechanism": "the group's H moves to a surface C atom that is bonded to its site", "bonds_to_form": ["H145–C7"], "bonds_to_break": ["C143–H145"]}, "outcome": "One saddle was found on the path.", "values": [{"quantity": "barrier", "definition": "The energy of the saddle less that of the surface before the step.", "eV": {"r²SCAN+rVV10": 1.6, "CCSD(T) on a cluster": 1.69, "HSE06-D3(BJ)": 1.62, "rev-vdW-DF2": 1.46, "RPBE": 1.5, "ωB97M-V": 1.69}, "agreement": "The slab's 4 methods with dispersion span 0.23 eV, or 14% of r²SCAN+rVV10's value.", "zero_point_term_to_add_eV": {"r²SCAN+rVV10": -0.16}}, {"quantity": "reverse barrier", "definition": "The energy of the saddle less that of the path's end.", "eV": {"r²SCAN+rVV10": 1.87, "CCSD(T) on a cluster": 1.98, "HSE06-D3(BJ)": 1.88, "rev-vdW-DF2": 1.71, "RPBE": 1.71, "ωB97M-V": 1.97}, "agreement": "The slab's 4 methods with dispersion span 0.26 eV, or 14% of r²SCAN+rVV10's value.", "zero_point_term_to_add_eV": {"r²SCAN+rVV10": -0.11}}, {"quantity": "reaction energy", "definition": "The energy of the path's end less that of the surface before the step. It's negative where the step releases energy. The product is the minimum in which this path ends, and may not be the lowest.", "eV": {"r²SCAN+rVV10": -0.27, "CCSD(T) on a cluster": -0.29, "HSE06-D3(BJ)": -0.25, "rev-vdW-DF2": -0.26, "RPBE": -0.21, "ωB97M-V": -0.28}, "agreement": "The slab's 4 methods with dispersion agree on the sign, and span 0.03 eV, or 11% of r²SCAN+rVV10's value. RPBE, without dispersion, has the same sign as r²SCAN+rVV10.", "zero_point_term_to_add_eV": {"r²SCAN+rVV10": -0.06}}], "rate_constants": {"about": "log₁₀ of rates in s⁻¹ over one saddle at one site, by harmonic transition-state theory. Each takes its method's energies, and r²SCAN+rVV10's quantum vibrations of the atoms that the zero-point terms cover, with those under 50 cm⁻¹ raised to that. The spread is that of the methods with dispersion. It isn't the whole error, since tunnelling, other paths, anharmonic motion and the other atoms' entropy are left out. None is given where a barrier is too low for the theory, or from a molecule that the method binds by under 3kT. They haven't been checked against measurements, and aren't rates of growth or etching.", "tables": [{"of": "From the surface before the step over the saddle.", "rates": [{"celsius": 700, "log10_per_second": {"r²SCAN+rVV10": 5.1, "CCSD(T) on a cluster": 4.6, "HSE06-D3(BJ)": 5.0, "rev-vdW-DF2": 5.8, "RPBE": 5.6, "ωB97M-V": 4.6}, "spread_in_decades": 1.2}, {"celsius": 900, "log10_per_second": {"r²SCAN+rVV10": 6.4, "CCSD(T) on a cluster": 6.0, "HSE06-D3(BJ)": 6.3, "rev-vdW-DF2": 7.0, "RPBE": 6.8, "ωB97M-V": 6.0}, "spread_in_decades": 1.0}, {"celsius": 1100, "log10_per_second": {"r²SCAN+rVV10": 7.3, "CCSD(T) on a cluster": 7.0, "HSE06-D3(BJ)": 7.3, "rev-vdW-DF2": 7.9, "RPBE": 7.7, "ωB97M-V": 7.0}, "spread_in_decades": 0.9}]}, {"of": "Backwards from the path's end over the saddle.", "rates": [{"celsius": 700, "log10_per_second": {"r²SCAN+rVV10": 3.3, "CCSD(T) on a cluster": 2.8, "HSE06-D3(BJ)": 3.3, "rev-vdW-DF2": 4.1, "RPBE": 4.2, "ωB97M-V": 2.8}, "spread_in_decades": 1.3}, {"celsius": 900, "log10_per_second": {"r²SCAN+rVV10": 4.9, "CCSD(T) on a cluster": 4.4, "HSE06-D3(BJ)": 4.9, "rev-vdW-DF2": 5.6, "RPBE": 5.6, "ωB97M-V": 4.5}, "spread_in_decades": 1.2}, {"celsius": 1100, "log10_per_second": {"r²SCAN+rVV10": 6.0, "CCSD(T) on a cluster": 5.6, "HSE06-D3(BJ)": 6.0, "rev-vdW-DF2": 6.6, "RPBE": 6.6, "ωB97M-V": 5.7}, "spread_in_decades": 1.0}]}]}, "states": {"about": "All of these are r²SCAN+rVV10's, unless a key names another method. An atom's number is its place in the cell, and a bonded neighbour is any atom within about 1.3 times the sum of the covalent radii, which at a saddle can be a mere contact. Energies count from the surface before the step, with any arriving gas far away. An imaginary wavenumber is from DFT's curvature along a direction that the optimiser's model gave, so its size is a lower limit. Stiff vibrations are the harmonic ones above 1300 cm⁻¹, of the atoms around the reacting bonds alone. Atoms' moments are Hirshfeld's. A slab's gap and edges are those of the whole thin slab at its k-points, surface states and underside included, so they aren't the material's own. Those points omit Γ, so they can overstate even the slab's gap, and serve only to compare states. The dipole is the whole cell's, and is positive where its positive end is on top.", "in_order": [{"state": "the surface before the step", "is": "a minimum", "energy_eV": 0.0, "lengths_Å": {"H145–C7": 2.6, "C143–H145": 1.09}, "stiff_vibrations_per_cm": [1398, 1493, 1498, 3038, 3099, 3112], "bonded_neighbours_Å": {"C7": "C27 1.51, C23 1.51, C6 1.60", "C143": "H146 1.09, H144 1.09, H145 1.09, C6 1.54", "H145": "C143 1.09"}, "bader_charges_e": {"C7": -0.09, "C143": 0.03, "H145": -0.01}, "moments_muB": {"cell": 1.0, "C7": 0.64}, "gap_eV": {"r²SCAN+rVV10": 2.65, "HSE06-D3(BJ)": 3.37}, "band_edges_from_the_vacuum_eV": {"r²SCAN+rVV10": {"highest_filled": -4.36, "lowest_empty": -1.71}, "HSE06-D3(BJ)": {"highest_filled": -4.79, "lowest_empty": -1.42}}, "dipole_e_Å": 0.04}, {"state": "the path's start", "is": "a minimum", "energy_eV": 0.0, "lengths_Å": {"H145–C7": 2.6, "C143–H145": 1.09}}, {"state": "the saddle", "is": "a saddle", "energy_eV": 1.6, "lengths_Å": {"H145–C7": 1.44, "C143–H145": 1.41}, "angles_deg": {"C143–H145–C7": 105}, "imaginary_wavenumber_per_cm": 2089, "stiff_vibrations_per_cm": [1423, 1675, 3111, 3198], "bonded_neighbours_Å": {"C7": "C23 1.52, C27 1.52, C6 1.60", "C143": "H144 1.08, H146 1.08, C6 1.52", "H145": "none"}, "bader_charges_e": {"C7": -0.12, "C143": -0.12, "H145": 0.09}, "moments_muB": {"cell": 1.0, "C143": 0.37, "C7": 0.35}, "gap_eV": {"r²SCAN+rVV10": 2.0, "HSE06-D3(BJ)": 2.77}, "dipole_e_Å": 0.02}, {"state": "the path's end", "is": "a minimum", "energy_eV": -0.27, "lengths_Å": {"H145–C7": 1.09, "C143–H145": 2.65}, "stiff_vibrations_per_cm": [1464, 3038, 3156, 3242], "bonded_neighbours_Å": {"C7": "H145 1.09, C23 1.54, C27 1.54, C6 1.67", "C143": "H146 1.08, H144 1.08, C6 1.47", "H145": "C7 1.09"}, "bader_charges_e": {"C7": 0.0, "C143": -0.09, "H145": -0.02}, "moments_muB": {"cell": 1.0, "C143": 0.66}, "gap_eV": {"r²SCAN+rVV10": 2.69, "HSE06-D3(BJ)": 3.4}, "dipole_e_Å": 0.07}]}, "structures": {"about": "Positions in Å of the reacting groups and the atoms that hold them, with the vacuum along +z. The slab is periodic in its plane, so two bonded atoms may be printed a cell apart. The minima and saddles are r²SCAN+rVV10's.", "the path's start": "C6 4.23 3.77 12.23; C7 5.83 3.77 12.10; C23 6.21 2.50 11.39; C27 6.21 5.04 11.39; C143 3.73 3.77 13.68; H144 3.13 2.90 13.91; H145 4.57 3.78 14.38; H146 3.12 4.65 13.91", "the saddle": "C6 4.24 3.77 12.19; C7 5.84 3.77 12.12; C23 6.21 2.49 11.39; C27 6.21 5.05 11.39; C143 4.23 3.77 13.71; H144 3.95 2.86 14.23; H145 5.63 3.77 13.55; H146 3.95 4.68 14.23", "the path's end": "C6 4.20 3.77 12.23; C7 5.87 3.77 12.18; C23 6.20 2.50 11.38; C27 6.20 5.05 11.38; C143 3.69 3.77 13.61; H144 3.57 2.85 14.16; H145 6.30 3.77 13.18; H146 3.56 4.69 14.16"}, "run_times": ["relaxations with the learned potential PET-MAD and D3(BJ) (146 atoms): 45 s on 8 vCPUs (AMD EPYC).", "search for the step's paths with the learned potential PET-MAD and D3(BJ) (146 atoms): 527 s on 16 vCPUs (AMD EPYC).", "r²SCAN+rVV10 relaxation in our DFT code, with the learned potential PET-MAD choosing the steps (146 atoms): 91 s on 16 vCPUs (AMD EPYC).", "r²SCAN+rVV10 single point in our DFT code, with a search for lower electronic states, 4 runs (146 atoms): 70 to 347 s each on 16 vCPUs (AMD EPYC, Intel Xeon, Intel Xeon 6975P-C).", "r²SCAN+rVV10 search for saddles and their ends in our DFT code, with the learned potential PET-MAD choosing the steps (146 atoms): 727 s on 16 vCPUs (AMD EPYC).", "rev-vdW-DF2 single point in our DFT code, with a search for lower electronic states (146 atoms): 42 s on 16 vCPUs (AMD EPYC).", "RPBE single point in our DFT code, with a search for lower electronic states (146 atoms): 33 s on 16 vCPUs (AMD EPYC).", "HSE06-D3(BJ) single point in our DFT code, with a search for lower electronic states (146 atoms): 15 s on one H100.", "ωB97M-V single point in our DFT code, with a search for lower electronic states (146 atoms): 30 s on one H100.", "rev-vdW-DF2 single points on 2 structures in our DFT code, with a search for lower electronic states (146 atoms): 179 s on 16 vCPUs (AMD EPYC).", "RPBE single points on 2 structures in our DFT code, with a search for lower electronic states (146 atoms): 137 s on 16 vCPUs (AMD EPYC).", "HSE06-D3(BJ) single points on 2 structures in our DFT code, with a search for lower electronic states (146 atoms): 29 s on one H100.", "ωB97M-V single points on 2 structures in our DFT code, with a search for lower electronic states (146 atoms): 74 s on one H100.", "r²SCAN+rVV10 force constants by finite differences in our DFT code, 3 runs (146 atoms): 672 to 1,386 s each on 16 vCPUs (AMD EPYC, Intel Xeon).", "single points of a molecule or a capped cluster in HSE06-D3(BJ), ωB97M-V, r²SCAN+rVV10, in a triple-zeta basis, in our DFT code, 3 runs (16 atoms): 10 to 31 s each on 8 vCPUs (AMD EPYC 9755, Intel Xeon).", "CCSD(T) of a molecule or a capped cluster in a triple-zeta basis, with MP2 in a quadruple-zeta one, in our DFT code, 3 runs (16 atoms): 87 to 178 s each on 8 vCPUs (AMD EPYC, AMD EPYC 9755)."]}